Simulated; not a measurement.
{"formula": "BaO", "space_group": "Fm-3m", "property": "point defect", "of": {"defect": "K on Ba's site"}, "method": {"name": "HSE06 supercell at one k-point, with the atoms held where r²SCAN left them after a search in PBEsol, and corrected for its size", "program": "VASP 6.6.1, with our DFT code for the band gap and the permittivities, and pydefect 0.10.1 for the correction", "known_error": "Only two deep acceptors' levels were checked, which were 0.06 and 0.13 eV deeper than measured; it binds localised holes less deeply than our study in r²SCAN, by up to 2 eV in the widest gaps."}, "notes": ["Charges from +1 to −1 were calculated, in a supercell of 54 atoms whose images lie 11.8 Å apart. There, at one mean-value k-point, away from Γ, VASP relaxed eight defect structures with PBEsol, and then, with r²SCAN, the best at each charge that the defect held. A relaxation stops, often at its first step in the second functional, once it is predicted to gain under 4 meV more in the first or 8 meV in the second, and that gain is counted. One that runs out of steps may have up to 50 meV left. The size correction (after Kumagai and Oba) uses a static permittivity of 59.", "Only the nearest neighbours are listed, so longer bonds may be left out.", "The remaining notes are on the crystal's structure and ground state.", "The gap in r²SCAN is typically 20 to 30% too narrow, by our tests."], "caution": "Some of these results are doubtful; see the notes after them.", "values": {"host_band_gap_eV": 3.32, "stable_charges": [0, -1], "further_charges_may_be_stable": true, "transition_levels": [{"charges": "0/-1", "above_valence_band_eV": null, "below_conduction_band_eV": null}]}, "structure": {"cell": {"a": 5.544}, "sites": [["Ba", "4a", 0, 0, 0], ["O", "4b", 0.5, 0.5, 0.5]], "relaxed_in": "r²SCAN", "starting_structure": "a measured one from the Crystallography Open Database"}, "ground_state": {"method": "r²SCAN", "program": "our DFT code", "energy_above_hull_meV_per_atom": 0, "magnetic_order": "none"}, "notes_on_the_results": {"notes": ["VASP then ran HSE06 on three of the defect's structures and on the perfect cell, with the atoms held. Those are the states that were stable in r²SCAN or might become so, and the hybrid hasn't tested any other charge. The valence-band top is the perfect cell's highest level, moved by r²SCAN's step from its k-point to the true top, and the gap of 3.3 eV is HSE06's by our DFT code.", "As the Fermi level rises through the gap, the defect's charge goes from 0 to −1. (0/−1) isn't settled: at a charge of 0, the study in r²SCAN, with self-interaction taken out, traps its hole, and the hybrid binds it less than that study does, and by under 0.6 eV if at all, on a structure from that study. Whatever that state's energy, the charges +1 and −1 cross 0.01 eV above the valence-band top and 3.32 eV below the conduction-band bottom, so the acceptor level is at least that deep. It isn't known whether the defect can turn positive.", "Counting from the valence-band top, the study from r²SCAN's energies, in the same gap, has (0/−1) at 0.35 eV. That study's energy at a charge of 0 isn't plain r²SCAN's, whose self-interaction tends to spread a carrier. The trapped hole's energy is taken from its orbital, as calculated in the same structure without that carrier.", "At a charge of −1, it has 6 O at 2.89 Å, where Ba had 6 O at 2.77 Å.", "With self-interaction taken out, the study in r²SCAN traps a hole 0.35 eV from the valence-band top, at a charge of 0. Methods can differ by half an eV or more on such a carrier, even on one structure.", "These further numbers aren't settled. A state at a charge of 0 isn't counted, since a carrier is bound less than in r²SCAN with its self-interaction taken out. If it is counted, then by HSE06's own states, at +1, 0 and −1, (0/−1) lies 0.12 eV above the valence-band top. The energy of so spread a hole depends on the cell. At its one k-point, the perfect crystal's highest filled level lies 0.08 eV below the valence-band top, and the hole gains up to 0.11 eV by exchange with itself.", "No starting structure put a second hole into the first one's distortion, so a state with two may lie lower than any here, which would deepen its level or add one.", "HSE06 often makes so wide a gap too narrow, by a few tenths of an eV or, in the widest, by over 2 eV, so levels may lie further from one edge or both than is given, and one just inside the true gap may be missed."]}, "run_times": {"this_property": ["Our DFT code, r²SCAN single point (2 atoms, 6×6×6 k-mesh): 3 s on 4 vCPUs (Intel Xeon).", "Our DFT code, HSE06 single point (2 atoms, 6×6×6 k-mesh): 3 s on 16 vCPUs (AMD EPYC).", "Our DFT code, r²SCAN single point with band energies (2 atoms, 432 k-points, bands at 4 k-points): 3 s on 4 vCPUs (Intel Xeon).", "Our DFT code, r²SCAN DFPT Γ-point phonons, permittivity and Born charges with their ground state (2 atoms, 7×7×7 k-mesh, further k-points of its own for the field's response): 7 s on 4 vCPUs (Intel Xeon).", "pydefect, finite-size charge corrections, 12 runs: 1 to 3 s each on 4 vCPUs (AMD EPYC), summing to 26 s.", "Its runs, timed or not, include those on the perfect crystal, and the semilocal search for the defect's structures."]}}